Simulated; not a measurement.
{"formula": "CrCl3·6H2O", "space_group": "C2/c", "property": "Bader charges", "method": {"name": "r²SCAN+U+rVV10 (U = 1 eV on Cr), with Bader's analysis of the density", "program": "our DFT code", "known_error": "In our tests on over 100 crystals, our DFT code's and VASP's mean charges of an element differed by 0.01 e in the median, and by about 0.3 e at most, in perchlorates, where our DFT code's match a calculation with all the electrons."}, "notes": ["Sites are numbered by element in the order of the structure's list, and are given only where an element's atoms differ by 0.05 e or more.", "A Bader charge is not an oxidation state: in a salt it's usually smaller, and in an alloy it also counts how the atoms share the space.", "Our own script averages the atoms' charges, and gives any maximum of the density on a bond between two like atoms of a non-metal or metalloid to those atoms.", "The remaining notes are on the crystal's structure and ground state.", "In our tests on oxides, the gap in r²SCAN with a U missed measured ones by 0.5 eV on average, and was about as often too wide as too narrow.", "r²SCAN+U+rVV10 can choose the wrong magnetic order, or give one to a crystal that really has none."], "caution": "The crystal's structure or ground state is in some doubt; see the notes after the results.", "structure": {"cell": {"a": 12.068, "b": 6.496, "c": 11.562, "beta": 94.58}, "sites": [["Cr", "4c", 0.25, 0.25, 0], ["O", "8f", 0.1044, 0.1891, 0.0657], ["O", "8f", 0.0786, 0.2451, 0.5679], ["O", "8f", 0.1982, 0.4774, 0.4365], ["H", "8f", 0.0366, 0.2081, 0.0106], ["H", "8f", 0.0887, 0.2609, 0.1375], ["H", "8f", 0.0662, 0.31, 0.642], ["H", "8f", 0.1514, 0.4789, 0.3633], ["H", "8f", 0.1127, 0.1118, 0.5864], ["H", "8f", 0.1601, 0.3865, 0.4901], ["Cl", "4e", 0, 0.4439, 0.25], ["Cl", "8f", 0.1854, 0.0838, 0.8319]], "relaxed_in": "r²SCAN+U+rVV10 (U = 1 eV on Cr)", "starting_structure": "a calculated one from the Materials Cloud three-dimensional crystals database, as copied in the data set Massive Atomic Diversity"}, "values": {"mean_charges_e": {"Cr": 1.85, "O": -1.25, "H": 0.64, "Cl": -0.69}, "charges_of_unlike_sites_e": {"Cl1": -0.73, "Cl2": -0.67}, "mean_basin_volumes_Å3": {"Cr": 8.2, "O": 16.2, "H": 1.8, "Cl": 32.9}}, "ground_state": {"method": "r²SCAN+U+rVV10", "program": "our DFT code", "energy_above_hull_meV_per_atom": 0, "magnetic_order": "ferromagnetic", "kind_of_order_is_decided_in_this_method": false}, "notes_on_the_results": {"notes": ["The remaining notes are on the crystal's structure and ground state.", "The magnetic order is undecided, since the lowest states are too close to rank with confidence.", "The gap depends on the order: in r²SCAN+U+rVV10 and on the same k-points, another state, with opposed spins and no net moment, has a gap that is 0.13 eV wider."]}, "run_times": {"this_property": ["Our DFT code, r²SCAN+U+rVV10 single point with Bader charges (44 atoms, 96 k-points, spin-polarised): 64 s on 16 vCPUs (AMD EPYC)."]}}